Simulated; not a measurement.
{"formula": "NaBaPuCl6", "space_group": "P-31c", "property": "Bader charges", "method": {"name": "r²SCAN+U (U = 1 eV on Pu), with Bader's analysis of the density", "program": "our DFT code", "known_error": "In our tests on over 100 crystals, our DFT code's and VASP's mean charges of an element differed by 0.01 e in the median, and by about 0.3 e at most, in perchlorates, where our DFT code's match a calculation with all the electrons."}, "notes": ["A Bader charge is not an oxidation state: in a salt it's usually smaller, and in an alloy it also counts how the atoms share the space.", "Our own script averages the atoms' charges, and gives any maximum of the density on a bond between two like atoms of a non-metal or metalloid to those atoms.", "The values leave out spin–orbit coupling.", "The remaining notes are on the crystal's structure and ground state.", "With spin–orbit coupling a gap in r²SCAN+U is usually too narrow, so it needn't be nearer the real one than the gap without.", "r²SCAN+U can choose the wrong magnetic order, or give one to a crystal that really has none."], "caution": "The crystal's structure or ground state is in some doubt; see the notes after the results.", "structure": {"cell": {"a": 7.127, "c": 13.211}, "sites": [["Na", "2c", "1/3", "2/3", 0.25], ["Ba", "2b", 0, 0, 0], ["Pu", "2d", "2/3", "1/3", 0.25], ["Cl", "12i", 0.0059, 0.3587, 0.6339]], "relaxed_in": "r²SCAN+U (U = 1 eV on Pu)", "starting_structure": "a calculated one from the Alexandria database"}, "values": {"mean_charges_e": {"Na": 0.89, "Ba": 1.66, "Pu": 2.08, "Cl": -0.77}, "mean_basin_volumes_Å3": {"Na": 9.2, "Ba": 28.8, "Pu": 20.5, "Cl": 37.3}}, "ground_state": {"method": "r²SCAN+U", "program": "our DFT code", "energy_above_hull_meV_per_atom": 41, "magnetic_order": "ferromagnetic", "kind_of_order_is_decided_in_this_method": false}, "notes_on_the_results": {"notes": ["The basins leave out 3% of the cell, where the density is under 0.001 electrons per bohr³.", "The remaining notes are on the crystal's structure and ground state.", "The ground state's moments on plutonium are the spins alone, without the orbital moments that spin–orbit coupling brings. The real moments on plutonium, and their order, may be quite different, or they may vanish.", "The magnetic order is undecided, since the lowest states are too close to rank with confidence. The spins lie 7.1 Å or more apart and hardly couple, so they would be paramagnetic at all but the lowest temperatures.", "An order of the f orbitals strains the crystal by up to 0.5% and shifts atoms by up to 0.01 Å, which is averaged out in the structure that is given."]}, "run_times": {"this_property": ["Our DFT code, r²SCAN+U single point with Bader charges (18 atoms, 75 k-points, spin-polarised): 57 s on 16 vCPUs (Intel Xeon)."]}}